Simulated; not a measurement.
{"formula": "MnS", "space_group": "P4/nmm", "property": "the elastic constants, and the bulk, shear and Young's moduli", "method": {"name": "small strains, starting from the crystal as relaxed in optB86b-vdW", "program": "VASP 6.6.1", "run_in": "optB86b-vdW", "as_run": ["VASP strained the relaxed crystal, in optB86b-vdW."], "by_quantity": ["bulk modulus: optB86b-vdW, Hill's mean"], "in_general": "The cell is strained slightly along each independent direction, its atoms are relaxed, and the elastic constants are read from the stresses, in the ground state's own method and magnetic order. The moduli are Hill's means for a dense polycrystal at 0 K. They say how a perfect crystal gives at first, and nothing of when it yields or breaks. Our DFT code, VASP or ABINIT gives the forces and stresses, and our own scripts fit the constants to them. Outside our DFT code they also relax the atoms, and they correct VASP's stress for its cutoff.", "caveats": ["The ground state's runs didn't search the filling of the open d or f shell, so a state of lower energy, perhaps with a gap, may have been missed."]}, "notes": ["VASP strained the relaxed crystal, in optB86b-vdW."], "caution": "Some of these results are doubtful; see the notes after them.", "values": {"bulk_modulus_in_GPa": 38, "shear_modulus_in_GPa": 27, "Young's_modulus_in_GPa": 65}, "structure": {"origin_choice": 2, "cell": {"a": 3.364, "c": 5.76}, "sites": [["Mn", "2c", 0.25, 0.25, 0.1442], ["S", "2c", 0.25, 0.25, 0.7455]], "relaxed_in": "optB86b-vdW", "starting_structure": "a measured one from the Crystallography Open Database"}, "notes_on_the_results": {"notes": ["Elastic constants in GPa (atoms relaxed under strains of about 2%, x along a and y in the plane of a and b): C₁₁ = 118, C₁₂ = 20.1, C₁₃ = 17.0, C₃₃ = 38.8, C₄₄ = 14.8, C₆₆ = 53.1.", "A polycrystal, by Hill's mean: bulk modulus 37.5 GPa, shear modulus 26.6 GPa, Young's modulus 64.5 GPa, Poisson's ratio 0.21. The crystal is so anisotropic that the mean is only a rough guide, since Reuss's and Voigt's bounds put the shear modulus between 21.9 and 31.3 GPa."]}, "run_times": {"this_calculation": ["The learned potential PET-OMat, finite-difference Hessian to precondition DFT's relaxation, 5 runs (8 atoms): 8 to 10 s each on 4 vCPUs (Intel Xeon), summing to 45 s.", "VASP, optB86b-vdW relaxation in a fixed cell for the elastic constants, 5 runs (8 atoms, 2,400 k-points, spin-polarised): from 12 min (3 steps) to 2.8 h (6 steps) on 16 vCPUs, summing to 7.2 h.", "Together these used 115 vCPU-hours."]}}